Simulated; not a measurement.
{"formula": "Ca2NiRh3Sb4", "space_group": "P-4m2", "property": "Bader charges", "method": {"name": "r²SCAN, with Bader's analysis of the density", "program": "our DFT code", "known_error": "In our tests on over 100 crystals, our DFT code's and VASP's mean charges of an element differed by 0.01 e in the median, and by about 0.3 e at most, in perchlorates, where our DFT code's match a calculation with all the electrons."}, "notes": ["Sites are numbered by element in the order of the structure's list, and are given only where an element's atoms differ by 0.05 e or more.", "A Bader charge is not an oxidation state: in a salt it's usually smaller, and in an alloy it also counts how the atoms share the space.", "Our own script averages the atoms' charges, and gives any maximum of the density on a bond between two like atoms of a non-metal or metalloid to those atoms.", "Electrons between the atoms, as in an electride, count as an atom's unless the density has a maximum there.", "The values leave out spin–orbit coupling."], "structure": {"cell": {"a": 4.507, "c": 10.388}, "sites": [["Ca", "2g", 0, 0.5, 0.2419], ["Ni", "1a", 0, 0, 0], ["Rh", "1b", 0.5, 0.5, 0], ["Rh", "2g", 0, 0.5, 0.6267], ["Sb", "1c", 0.5, 0.5, 0.5], ["Sb", "1d", 0, 0, 0.5], ["Sb", "2g", 0, 0.5, 0.8763]], "relaxed_in": "r²SCAN", "starting_structure": "a calculated one from the Alexandria database"}, "values": {"mean_charges_e": {"Ca": 1.45, "Ni": -0.23, "Rh": -0.89, "Sb": 0.0}, "charges_of_unlike_sites_e": {"Rh1": -0.77, "Rh2": -0.96, "Sb1": 0.16, "Sb2": 0.17, "Sb3": -0.16}, "mean_basin_volumes_Å3": {"Ca": 14.6, "Ni": 16.4, "Rh": 22.6, "Sb": 24.4}}, "ground_state": {"method": "r²SCAN", "program": "our DFT code", "energy_above_hull_meV_per_atom": 62, "magnetic_order": "none"}, "run_times": {"this_property": ["Our DFT code, r²SCAN single point with Bader charges (10 atoms, 432 k-points): 57 s on 4 vCPUs (AMD EPYC)."]}}